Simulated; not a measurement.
{"formula": "Ho(CH3ON)2(HCO2)3", "space_group": "C2", "property": "band gap under pressure", "method": {"name": "r²SCAN, from cells of slightly less and more volume with the shape and atoms relaxed, at 0 K", "program": "our DFT code", "known_error": "In our tests of r²SCAN on nine mostly stiff crystals without moments, the gap's dE/d ln V was on average 1.0 eV from the measured one and its dE/dP 7 meV per GPa, though a soft crystal's error per GPa can be many times that; none of those tests used our PAW files with 4f in the core."}, "notes": ["With 4f held in the core, the band edges are those of the other electrons, and the real crystal may have a 4f level between them.", "The remaining notes are on the crystal's structure and ground state.", "Another structure of this formula may hold other molecules, as an isomer does, and then isn't a form of the same compound.", "Ho is calculated as trivalent, with its 4f electrons held in the core, so their moment and levels are left out. Its PAW file is pslibrary's, regenerated with an added f projector that was set by agreement with VASP.", "The gap in r²SCAN is usually too narrow, but the 4f levels that are left out, above all Pr's and Tb's, can really lie inside a wide gap, and make the real one narrower still."], "caution": "Some of these results are doubtful; see the notes after them.", "structure": {"cell": {"a": 11.24, "b": 7.048, "c": 6.506, "beta": 108.93}, "sites": [["N", "4c", 0.151, 0, 0.9692], ["H", "2a", 0, 0.6039, 0], ["H", "4c", 0.0113, 0.978, 0.681], ["H", "4c", 0.1249, 0.1371, 0.9736], ["H", "4c", 0.1872, 0.148, 0.3881], ["H", "4c", 0.2197, 0.941, 0.0965], ["Ho", "2b", 0, 0.5179, 0.5], ["C", "2a", 0, 0.449, 0], ["C", "4c", 0.0884, 0.9002, 0.7979], ["C", "4c", 0.2386, 0.2195, 0.5421], ["O", "4c", 0.004, 0.3652, 0.831], ["O", "4c", 0.1116, 0.7322, 0.7652], ["O", "4c", 0.1473, 0.6857, 0.3713], ["O", "4c", 0.1755, 0.3309, 0.619]], "relaxed_in": "r²SCAN", "starting_structure": "a measured one from the Crystallography Open Database"}, "values": {"gap_slope_with_pressure_meV_per_GPa": 22.8, "gap_slope_with_log_volume_eV": -0.87, "least_direct_gap_slope_with_log_volume_eV": -0.67, "hydrostatic_bulk_modulus_GPa": 38.3}, "ground_state": {"method": "r²SCAN", "program": "our DFT code", "energy_above_hull_meV_per_atom": 121, "band_gap_eV": 5.13, "magnetic_order_without_4f_moments": "none"}, "notes_on_the_results": {"notes": ["With 2% less and more volume (steps of 0.02 in ln V), and the shape and atoms relaxed, the pressure changes by +0.81 and −0.72 GPa, which is a bulk modulus of 38.3 GPa. Each 1% of volume changes a by 0.13%, b by 0.60% and c by 0.24%, and the angles too.", "The r²SCAN gap changes by +14 meV when squeezed and by −21 meV when stretched, so dE/d ln V is −0.87 eV and dE/dP is 22.8 meV per GPa.", "The least direct gap changes by +10 meV when squeezed and by −17 meV when stretched, so its dE/d ln V is −0.67 eV and its dE/dP is 17.4 meV per GPa. The two sides differ, so that slope is rough.", "A slope of under 1 eV in the volume is within the method's error, so even its sign is unsure.", "The remaining notes are on the crystal's structure and ground state.", "Another structure of this formula, one from the Materials Project in space group C222_1, lies 7 meV per atom below the crystal."]}, "run_times": {"this_property": ["Our DFT code, r²SCAN relaxation in a fixed cell, 9 runs (25 atoms, 180 k-points): from 24 s (6 steps) to 66 s (4 steps) on 16 vCPUs, summing to 5.8 min.", "Our DFT code, r²SCAN single point with band energies, 3 runs (25 atoms, 48 k-points, bands at 48 k-points): 10 to 13 s each on 16 vCPUs (AMD EPYC), summing to 34 s.", "Together these used 1.7 vCPU-hours."]}}